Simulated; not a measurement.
{"formula": "La4RuIr2", "space_group": "C2/m", "property": "plasma frequency and Fermi velocity", "method": {"name": "r²SCAN", "program": "The DFT code and BoltzTraP2 26.3.1", "known_error": "In our tests on 28 metals, its plasma frequencies missed the measured ones by 13% in the median and were mostly too high, most of all in the magnets Fe and FeSn, at 1.7 and 2.6 times the measured."}, "notes": ["BoltzTraP2 interpolated the bands from 2333 irreducible k-points. The sums over the Fermi surface are at 300 K, without spin–orbit coupling. The plasma frequency is Drude's, unscreened. All electrons are taken to have one mean free path λ, which isn't calculated. Correlations that make electrons heavier are left out."], "values": {"plasma_frequency_eV": 2.76, "rms_fermi_velocity_1e5_m_per_s": 3.83, "resistivity_times_mean_free_path_1e-16_ohm_m2": 27.0, "lowest_plasma_frequency_eV": 2.41, "highest_plasma_frequency_eV": 3.19, "resistivity_times_mean_free_path_along_best_axis_1e-16_ohm_m2": 21.0, "resistivity_times_mean_free_path_along_worst_axis_1e-16_ohm_m2": 33.7}, "structure": {"cell": {"a": 11.577, "b": 4.368, "c": 8.941, "beta": 127.84}, "sites": [["La", "4i", 0.0823, 0, 0.3798], ["La", "4i", 0.3109, 0, 0.9115], ["Ru", "2a", 0, 0, 0], ["Ir", "4i", 0.343, 0, 0.3556]], "relaxed_in": "r²SCAN", "starting_structure": "a calculated one from the Alexandria database"}, "ground_state": {"method": "r²SCAN", "program": "dft", "energy_above_hull_meV_per_atom": 19, "magnetic_order": "none"}, "notes_on_the_results": {"notes": ["The plasma frequency is 3.19 eV along b, 2.63 at 4° from the normal to the ab plane and 2.41 at 4° from a, with a root mean square of 2.76. On their own k-mesh, these sums have 0.51 states per eV and atom at the Fermi level.", "The resistivity times λ is 21.0 × 10⁻¹⁶ Ω m² along b, 29.6 at 7° from the normal to the ab plane and 33.7 at 7° from a, with a harmonic mean of 27.0."]}, "run_times": {"this_property": ["r²SCAN single point with band energies, 8 runs (7 atoms, 288 k-points): from 16 s (bands at 319 k-points) to 30 s (bands at 1,166 k-points) on 16 vCPUs (AMD EPYC), summing to 2.8 min.", "BoltzTraP2, band interpolation and Boltzmann transport, 4 runs (7 atoms, 4 bands): from 3 s (128 irreducible k-points) to 25 s (2,333 irreducible k-points) on 4 vCPUs (AMD EPYC), summing to 35 s.", "Together these used 47 vCPU-minutes."]}}